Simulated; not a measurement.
{"formula": "MgAl2O4", "space_group": "Pnma", "property": "point defect", "of": {"defect": "Yb on Mg's site"}, "method": {"name": "r²SCAN supercell at one k-point, searched from several starting structures in PBEsol, corrected for its size, and set against HSE06's band edges", "program": "VASP 6.6.1, with our DFT code for the band edges and the permittivity, and pydefect 0.10.1 for the correction", "known_error": "Levels of a 4f shell weren't checked against measurement, but in r²SCAN Eu's lay 1.1 and 2.9 eV nearer the valence band, in two crystals, than an empirical model of spectra puts them; formation energies were 0.5 eV off for Schottky and Frenkel pairs, nearly all in halides, and a like calculation of neutral oxygen vacancies was 0.8 eV off."}, "notes": ["Charges from +2 to −2 were calculated, in a supercell of 112 atoms whose images lie 10.3 Å apart. There, at one mean-value k-point, away from Γ, VASP relaxed 16 defect structures with PBEsol, and then, with r²SCAN, the best at each charge that the defect held. A relaxation stops, often at its first step in the second functional, once it is predicted to gain under 4 meV more in the first or 8 meV in the second, and that gain is counted. One that runs out of steps may have up to 50 meV left. The size correction (after Kumagai and Oba) uses a static permittivity of 12 to 20 by axis.", "An electron that might trap itself beside it wasn't sought. Only the nearest neighbours are listed, so longer bonds may be left out.", "The remaining notes are on the crystal's structure and ground state.", "The measured crystal that matches it was made under high pressure, and may be only metastable at normal pressure.", "A real form can lie above another if it is made at high pressure or temperature. DFT can also misrank two forms, as r²SCAN puts rutile above anatase, and hcp Co above bcc.", "The gap in r²SCAN is typically 20 to 30% too narrow, by our tests."], "caution": "Some of these results are doubtful; see the notes after them.", "structure": {"cell": {"a": 8.661, "b": 2.784, "c": 9.932}, "sites": [["Mg", "4c", 0.2451, 0.25, 0.1524], ["Al", "4c", 0.0585, 0.25, 0.3834], ["Al", "4c", 0.0868, 0.25, 0.8967], ["O", "4c", 0.0883, 0.25, 0.5706], ["O", "4c", 0.2992, 0.25, 0.8315], ["O", "4c", 0.3799, 0.25, 0.5292], ["O", "4c", 0.4638, 0.25, 0.2838]], "relaxed_in": "r²SCAN", "starting_structure": "a measured one from the Crystallography Open Database"}, "values": {"stable_charges": null, "transition_levels": null, "formation_energy_with_fermi_level_at_valence_band_top_eV": null, "formation_energy_with_fermi_level_in_mid_gap_eV": null}, "ground_state": {"method": "r²SCAN", "program": "our DFT code", "energy_above_hull_meV_per_atom": 90, "magnetic_order": "none"}, "notes_on_the_results": {"notes": ["The band edges are HSE06's, by our DFT code, 7.1 eV apart. Aligned by the mean electrostatic potential, HSE06's valence-band top lies 0.88 eV below r²SCAN's, and its conduction-band bottom 0.03 eV above r²SCAN's, whose gap is 6.23 eV with the supercell's settings. Unless it is said below, a deep level stays put while those edges move, so its depth changes by that edge's shift.", "The defect's levels aren't settled, since at a charge of +2 a run didn't finish or didn't settle.", "The study goes on without counting those runs of the defect, so none of the numbers below is settled. As the Fermi level rises through the gap, the defect's charge goes from +1 to 0. (+1/0) lies 4.33 eV above the valence-band top and 2.81 eV below the conduction-band bottom.", "At a charge of 0, it has 8 O at 2.25 to 2.45 Å, where Mg had 8 O at 2.15 to 2.52 Å. At a charge of +1, with one unpaired electron and 96% of the atoms' spin on one Yb, it has 8 O at 2.19 to 2.40 Å, where Mg had 8 O at 2.15 to 2.52 Å.", "Formation energy, not settled: 0.07 eV with the Fermi level in mid-gap (−3.49 eV at the valence-band top and 0.84 eV at the conduction-band bottom), under the conditions of growth that favour the defect most, with chemical potentials, counted from the elements at 0 K, of −1.13 eV for Yb and −0.54 eV for Mg, in equilibrium with solid MgO from the Materials Project, solid Mg₃Al₁₄O₂₄ from the Materials Project, solid YbAl₂ from the Materials Project and solid Yb₂AlO₄ (structure by analogy). Where the energy is below zero, the defect would form until it had moved the Fermi level. These energies put the crystal 49 meV per atom above its competing phases of other formulas, so it is taken as level with them, which narrows the chemical potentials' range or fixes them.", "At a charge of 0 the defect can capture a hole from the valence-band top, which frees 4.33 eV. Its luminescence isn't settled, since its levels aren't, so these numbers are only for information. The atoms then move, by 1.1 amu^½ Å in mass-weighted distance, and give 1.07 eV to phonons, so the emission peaks at 3.26 eV. Of that relaxation, 0.50 eV is the correction for the cell's size, mostly for the ions' polarisation beyond it. The motion and its forces are only those within the cell. By the forces that set off that motion, the phonons' mean energy is 86 meV, and so the Huang–Rhys factor is 12. That makes the band 0.71 eV wide at half its height in the cold, and 0.74 eV at 300 K. The two states' parabolas cross 2.5 eV up, which is the classical barrier to capture without light. Any error in HSE06's gap passes into these energies.", "At a charge of +2 at least one starting structure didn't settle, or rearranged the whole cell, and is left out. Where Yb has a partly filled d or f shell, its levels are less sure, since r²SCAN misplaces such a shell. Spin–orbit coupling is left out, though it is strong in the f shell of Yb.", "The remaining notes are on the crystal's structure and ground state.", "The crystal lies 90 meV per atom above another structure of this formula, a measured one (COD 9005807) in space group Fd-3m."]}, "run_times": {"this_property": ["Our DFT code, r²SCAN single point (28 atoms, 40 k-points): 9 s on 4 vCPUs (AMD EPYC).", "Our DFT code, HSE06 single point (28 atoms, 24 k-points): 32 s on 16 vCPUs (AMD EPYC).", "Our DFT code, r²SCAN single point with band energies (28 atoms, 108 k-points, bands at 4 k-points): 39 s on 4 vCPUs (Intel Xeon).", "Our DFT code, r²SCAN DFPT Γ-point phonons, permittivity and Born charges with their ground state (28 atoms, 40 k-points, further k-points of its own for the field's response): 45 s on 16 vCPUs (AMD EPYC).", "pydefect, finite-size charge corrections, 16 runs: 2 to 3 s each on 4 vCPUs, summing to 37 s.", "Its runs, timed or not, include those on the perfect crystal, and any on an element, but not those behind its hull of competing phases."]}}